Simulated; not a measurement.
{"fragment": "EtCp", "formula": "C7H9", "abbreviations": {"EtCp": "ethylcyclopentadienyl, C7H9"}, "face": "NiAl(100)", "about": "Part of a network of reactions for the thermal atomic layer deposition of NiAl on itself. The slab was cut from the crystal at rev-vdW-DF2's lattice (a = 2.881 Å), and is 8.6 Å thick, with its lowest 57% of atoms held and Al outermost. In rev-vdW-DF2 its surface energy is 26% above that of the lowest face that was tried, (110), at chemical potentials midway between those of the film's equilibria with its two neighbouring solids. In rev-vdW-DF2's tests of this slab with Cl, CO and an adatom, a finer k-mesh than the energies' moved an energy of adsorption by up to 0.02 eV (1.4%), a wider cell (where the site was the same) by 0.007 eV (0.4%), and more held layers by 0.03 eV (1.9%), where the percentages are of those energies' mean size.", "method": "Plane-wave PAW DFT. rev-vdW-DF2 made the structures and vibrations, from starts that learned potentials proposed, and r²SCAN+rVV10, optB88-vdW and RPBE are single points on those structures. optB88-vdW is close kin to rev-vdW-DF2, so their agreement shows little, and RPBE has no dispersion, so it binds large fragments too weakly. A star marks what is adsorbed. Each fragment is alone in its cell on a clean face, where a film that grows is crowded and rough. Energies are electronic, with no zero-point energy unless they say so. The slab is Al48Ni36, with its lowest 48 atoms held, in a cell of 1.00 nm² by 27.5 Å, with a dipole correction. Its k-mesh is 2×2 shifted for structures and 3×3 shifted for energies, which are extrapolated from a Gaussian smearing of 0.2 eV. Each energy had a search for lower electronic states. rev-vdW-DF2's also tested for a magnet, and the other methods have spin only where it found one. Free molecules and solids were relaxed in rev-vdW-DF2 too, in cells and meshes of their own, and each method has one cutoff for them and the slab. Atoms count as bonded within 1.22 times the sum of their covalent radii plus 0.1 Å, and hollows of different stacking aren't told apart. Wavenumbers are with the slab held still, so by the reduced mass the stretch of a bond to one of its atoms is too low, by up to about half where that atom is much the lighter.", "search": "The learned potential PET-MAD relaxed 112 starts, which were made by docking it at random sites. It then tried 96 changes to the lowest. Another learned potential relaxed 144 more starts. DFT relaxed 5 of the proposed structures.", "known_errors": ["Against 9 binding energies of H, O and small molecules on Ru, Rh and Ir, derived from measurements, the mean absolute error was 0.33 eV (29% of the mean size) in rev-vdW-DF2, 0.49 (43%) in r²SCAN+rVV10, 0.33 (29%) in optB88-vdW and 0.29 (25%) in RPBE. In rev-vdW-DF2, all of them were too strong. RPBE's error is mostly that of NH₃ and two alkanes, which it binds too weakly or not at all. In rev-vdW-DF2, 7 differences between them of over 0.2 eV (0.61 on average) were 25% off, and 100% had the right sign. So rev-vdW-DF2 missed our pass mark (0.2 eV and 25%, with differences under 50% off and 85% right in sign). Trends between faces are barely tested. No measured case had a halogen, a precursor or a large ligand, or was on Mo or a compound.", "A random 75 early fragments were searched again, about three times as hard and from another seed. In rev-vdW-DF2 that found a state over 0.1 eV lower (3% of a mean formation energy) in 6 of them, by at most 0.8 eV. The larger ones among them had had about 50 to 65 starts on PET-MAD, where later ones have 112."], "first_starts_that_became_something_else_on_PET-MAD": {"cyclo[C(CH2CH3)CHCCHCH]* + H*": 1}, "formation_energy_eV": {"reaction": "7 CH4(g) → (EtCp)* + 9.5 H2(g)", "rev-vdW-DF2": 4.68, "r²SCAN+rVV10": 5.46, "optB88-vdW": 4.58, "RPBE": 6.82, "range": "2.24 eV, 42% of their mean size (0.88 eV without RPBE)", "signs": "agree"}, "in_rev-vdW-DF2": {"bonded": "C to 1 Al (×4)", "bonds_to_the_slab_Å": {"C9–Al(s)": [2.11], "C11–Al(s)": [2.03], "C13–Al(s)": [2.03], "C15–Al(s)": [2.29]}, "own_bonds_Å": {"C1–C5": 1.52, "C5–C8": 1.5, "C8–C9": 1.45, "C9–C11": 1.56, "C11–C13": 1.58, "C8–C15": 1.4, "C13–C15": 1.52}, "bader_charge_e": -2.08, "bader_charges_e": {"C1": 0.02, "C5": 0.03, "C8": -0.05, "C9": -0.52, "C11": -0.59, "C13": -0.58, "C15": -0.39}, "work_function_eV": {"clean": 4.22, "with_it": 3.69}, "largest_move_of_a_slab_atom_Å": 0.14, "poses_and_their_eV_above_it_on_the_structures_mesh": [["C to 1 Al (×4)", 0.0], ["C to 1 Al (×5)", 0.11]], "structure_Å": "C1 0.00 0.00 3.53; H2 -0.77 0.64 4.00; H3 0.29 -0.77 4.26; H4 -0.47 -0.51 2.68; C5 1.20 0.84 3.10; H6 1.63 1.36 3.98; H7 0.87 1.66 2.43; C8 2.32 0.10 2.45; C9 3.55 0.75 2.04; H10 3.84 1.65 2.61; C11 4.63 -0.36 1.88; H12 5.33 -0.34 2.73; C13 3.80 -1.71 1.89; H14 4.14 -2.40 2.68; C15 2.37 -1.27 2.17; H16 1.63 -1.96 2.57; Al(s) 3.18 1.41 0.07; Al(s) 5.55 -0.19 0.08; Al(s) 3.95 -2.58 0.06; Al(s) 1.56 -1.00 0.04"}, "run_times": ["a search for a fragment's poses with the learned potential PET-MAD (100 atoms): 1,104 s on 16 vCPUs (Intel Xeon).", "relaxations with a learned potential, and not DFT (100 atoms): 19 s on one shared H100.", "rev-vdW-DF2 relaxation of a slab, 6 runs (84 to 100 atoms): 53 to 285 s each on 16 vCPUs (AMD EPYC, Intel Xeon).", "rev-vdW-DF2 single point on a slab, with a search for lower electronic states, 3 runs (84 to 100 atoms): 37 to 351 s each on 16 vCPUs (AMD EPYC, Intel Xeon).", "r²SCAN+rVV10 single point on a slab, with a search for lower electronic states, 2 runs (84 to 100 atoms): 130 to 192 s each on 16 vCPUs (AMD EPYC, Intel Xeon).", "optB88-vdW single point on a slab, with a search for lower electronic states, 2 runs (84 to 100 atoms): 73 to 83 s each on 16 vCPUs (Intel Xeon).", "RPBE single point on a slab, with a search for lower electronic states, 2 runs (84 to 100 atoms): 44 to 53 s each on 16 vCPUs (Intel Xeon).", "rev-vdW-DF2 force constants of an adsorbate by finite differences in the DFT code, 3 runs (100 atoms): 431 to 800 s each on 16 vCPUs (AMD EPYC, Intel Xeon)."]}